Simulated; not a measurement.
{"material": "Ag2BiO3", "space_group": "Pnna (52)", "method": "Plane-wave PAW DFT in our DFT code, on a perfect, fully ordered crystal, which may really be disordered, or stable only at another pressure or temperature. The main method, r²SCAN, relaxed it at 0 K within its space group, and searched its primitive cell for a lower electronic or magnetic state. Its Fermi surface is in r²SCAN, PBEsol, LAK (the meta-GGA of Lebeda, Aschebrock and Kümmel), HSE06 and r²SCAN with spin–orbit coupling, all from that structure and any moments, with no further search. Spin–orbit coupling is left out unless it's named. The interpolated bands were cut into sheets at a row of energies, for a thermal mean at 295 K, and Chambers's formula was summed over the electrons' semiclassical orbits on them, without magnetic breakdown. Except in any section on phonons, the scattering isn't calculated. Every state is assumed to have either the same mean free path λ or the same relaxation time, whose size then cancels from the weak-field Hall coefficient.", "definitions": "The Hall tensor R is that of E = (R B) × J, and is negative for electrons. Its mean is a third of its trace. The Hall density is 1/|eR|, from that mean, and counts the carriers only for a single round pocket. ρλ is the resistivity times an equal path, and its mean is that of the mean conductivity. The Hall mobility is the size of the mean R over the mean resistivity, so in an anisotropic metal it mixes directions. It's left out where the anisotropy is extreme, or puts it above the mobility for every choice of axes. The ballistic conductance is per area of the named plane. x lies along a, y in the plane of a and b, and z at right angles to both.", "tests": "Our tests, as shares of a Hall tensor's largest component (or of 0.5e-10 m³/C, if that is more), for assumed scattering: in the main method, finer meshes and sheets moved about 4,000 metals' tensors at 0 K by a median 0.3%, about one in 100 by over 10%, and the worst by 56%. Our own sum over the triangles stands in for the orbits where the usual sheets failed, where ρλ differs over tenfold between directions, or where the tensors at 0 and 295 K lie very far apart. In PBEsol, VASP with BoltzTraP2 repeated 131 cells of up to 8 atoms within a median 2.5% for equal paths and 5% for equal times, though a tenth were over about 20% off, and the worst 73%. The finer settings moved the mean transverse magnetoresistance at 100 T nm by a median 0.3% of itself and up to 20%, where it's over 0.001%. HSE06's k-mesh is twice as coarse as the others', and neither it nor the phonons' meshes were tested.", "lab_check": "Our Hall coefficients missed their lab check, which was fixed beforehand for equal paths. In 15 nonmagnetic compounds at room temperature, two of them silicides and none an aluminide, the main method's differed from the measured ones by a median 59%, with one sign wrong, and 5 of 14 elements' signs were wrong too. For equal times the compounds' differed by 57%, with no sign wrong. With the phonons' own scattering they differed by 39%, with no sign wrong, in the 14 that gave a value. Most of the measurements are of films or were read off figures, and three doubtful ones were left out. Other studies of three of our worst misses, which we looked for only afterwards, differ from those used by up to tenfold and lie nearer to ours, so these figures may overstate our errors up to twofold.", "doubts": ["Some of these results are doubtful; see the notes after them."], "with_the_phonons'_scattering": "Its phonons weren't calculated, so its stability is unchecked too.", "Hall_coefficient_at_295_K_for_assumed_scattering_1e-10_m3_C": {"r²SCAN": {"equal_mean_free_paths": {"field along a": -435.0, "field along b": -250.0, "field along c": 253.0, "mean": -144.0}, "equal_relaxation_times": {"field along a": -394.0, "field along b": -243.0, "field along c": 157.0, "mean": -160.0}}, "PBEsol": {"equal_mean_free_paths": {"field along a": -327.0, "field along b": -192.0, "field along c": 192.0, "mean": -109.0}, "equal_relaxation_times": {"field along a": -293.0, "field along b": -195.0, "field along c": 121.0, "mean": -123.0}}, "LAK": {"equal_mean_free_paths": {"field along a": -480.0, "field along b": -275.0, "field along c": 283.0, "mean": -157.0}, "equal_relaxation_times": {"field along a": -437.0, "field along b": -266.0, "field along c": 175.0, "mean": -176.0}}, "HSE06": {"equal_mean_free_paths": {"field along a": -650.0, "field along b": -379.0, "field along c": 438.0, "mean": -197.0}, "equal_relaxation_times": {"field along a": -604.0, "field along b": -359.0, "field along c": 278.0, "mean": -228.0}}, "r²SCAN with spin–orbit coupling": {"equal_mean_free_paths": {"field along a": -487.0, "field along b": -269.0, "field along c": 304.0, "mean": -151.0}, "equal_relaxation_times": {"field along a": -383.0, "field along b": -234.0, "field along c": 196.0, "mean": -141.0}}}, "its_mean_for_equal_paths": {"sign": "All 5 methods with a value have it negative, though they share that assumption.", "range_across_methods_1e-10_m3_C": 88.0, "as_percent_of_their_mean_size": 58.0}, "from_that_mean": {"r²SCAN": {"sign": "as of electrons", "Hall_density_1e22_per_cm3": 0.0433, "Hall_density_per_atom": 0.00661, "Hall_mobility_for_each_nm_of_path_cm2_V_s": 7.89}, "PBEsol": {"sign": "as of electrons", "Hall_density_1e22_per_cm3": 0.0572, "Hall_density_per_atom": 0.00873, "Hall_mobility_for_each_nm_of_path_cm2_V_s": 6.81}, "LAK": {"sign": "as of electrons", "Hall_density_1e22_per_cm3": 0.0396, "Hall_density_per_atom": 0.00605, "Hall_mobility_for_each_nm_of_path_cm2_V_s": 8.11}, "HSE06": {"sign": "as of electrons", "Hall_density_1e22_per_cm3": 0.0317, "Hall_density_per_atom": 0.00484, "Hall_mobility_for_each_nm_of_path_cm2_V_s": 8.46}, "r²SCAN with spin–orbit coupling": {"sign": "as of electrons", "Hall_density_1e22_per_cm3": 0.0414, "Hall_density_per_atom": 0.00633, "Hall_mobility_for_each_nm_of_path_cm2_V_s": 7.43}}, "by_band_in_r²SCAN_for_equal_paths": {"about": "The bands near the Fermi level, upwards in energy, but for those with next to no part. Two that a screw axis sticks together on a face of the zone count as one.", "bands": [{"percent_of_the_conductivity": 45.2, "part_of_the_mean_Hall_coefficient_1e-10_m3_C": 141.0}, {"percent_of_the_conductivity": 54.8, "part_of_the_mean_Hall_coefficient_1e-10_m3_C": -285.0}]}, "magnetoresistance": {"about": "The rise of the resistivity in a field, in % and to no finer than 0.001, for equal paths. It depends only on the field times the path. A mean is over fields and currents along x, y and z. These values have no lab check.", "transverse_mean": {"r²SCAN": {"100 T nm": 6.3, "1000 T nm": 160.0}, "PBEsol": {"100 T nm": 5.3, "1000 T nm": 140.0}, "LAK": {"100 T nm": 6.9, "1000 T nm": 170.0}, "HSE06": {"100 T nm": 8.8, "1000 T nm": 230.0}, "r²SCAN with spin–orbit coupling": {"100 T nm": 6.1, "1000 T nm": 150.0}}, "longitudinal_mean": {"r²SCAN": {"100 T nm": 3.9, "1000 T nm": 43.0}, "PBEsol": {"100 T nm": 3.2, "1000 T nm": 39.0}, "LAK": {"100 T nm": 4.2, "1000 T nm": 44.0}, "HSE06": {"100 T nm": 5.5, "1000 T nm": 48.0}, "r²SCAN with spin–orbit coupling": {"100 T nm": 3.2, "1000 T nm": 39.0}}, "in_r²SCAN_at_100_T_nm": {"field along x": {"current along x": 7.0, "current along y": 5.7, "current along z": 13.0}, "field along y": {"current along x": 3.6, "current along y": 3.0, "current along z": 3.5}, "field along z": {"current along x": 7.7, "current along y": 4.8, "current along z": 1.8}}}, "Fermi_surface": {"r²SCAN": {"rho_lambda_1e-16_ohm_m2": {"along a": 322.0, "along b": 95.0, "along c": 356.0, "mean": 183.0}, "mean_speed_1e5_m_s": 3.33, "ballistic_conductance_1e15_S_m2": {"(001)": 0.0244, "(100)": 0.0295, "(010)": 0.0631, "(110)": 0.0461, "(101)": 0.0307, "(011)": 0.0551, "(111)": 0.0439}}, "PBEsol": {"rho_lambda_1e-16_ohm_m2": {"along a": 273.0, "along b": 84.8, "along c": 304.0, "mean": 160.0}, "mean_speed_1e5_m_s": 3.02, "ballistic_conductance_1e15_S_m2": {"(001)": 0.0287, "(100)": 0.0342, "(010)": 0.0713, "(110)": 0.0522, "(101)": 0.0356, "(011)": 0.0622, "(111)": 0.0498}}, "LAK": {"rho_lambda_1e-16_ohm_m2": {"along a": 348.0, "along b": 100.0, "along c": 383.0, "mean": 194.0}, "mean_speed_1e5_m_s": 3.41, "ballistic_conductance_1e15_S_m2": {"(001)": 0.0227, "(100)": 0.0276, "(010)": 0.0595, "(110)": 0.0434, "(101)": 0.0287, "(011)": 0.052, "(111)": 0.0413}}, "HSE06": {"rho_lambda_1e-16_ohm_m2": {"along a": 416.0, "along b": 123.0, "along c": 425.0, "mean": 233.0}, "mean_speed_1e5_m_s": 4.4, "ballistic_conductance_1e15_S_m2": {"(001)": 0.0197, "(100)": 0.0229, "(010)": 0.0489, "(110)": 0.0357, "(101)": 0.0243, "(011)": 0.043, "(111)": 0.0343}}, "r²SCAN with spin–orbit coupling": {"rho_lambda_1e-16_ohm_m2": {"along a": 356.0, "along b": 106.0, "along c": 397.0, "mean": 203.0}, "mean_speed_1e5_m_s": 3.12, "ballistic_conductance_1e15_S_m2": {"(001)": 0.022, "(100)": 0.0266, "(010)": 0.0568, "(110)": 0.0416, "(101)": 0.0276, "(011)": 0.0495, "(111)": 0.0396}}}, "at_0_K": {"Hall_coefficient_1e-10_m3_C": {"r²SCAN": {"equal_mean_free_paths": {"field along a": -718.0, "field along b": -458.0, "field along c": 407.0, "mean": -257.0}, "equal_relaxation_times": {"field along a": -624.0, "field along b": -398.0, "field along c": 262.0, "mean": -253.0}}, "PBEsol": {"equal_mean_free_paths": {"field along a": -507.0, "field along b": -297.0, "field along c": 258.0, "mean": -182.0}, "equal_relaxation_times": {"field along a": -446.0, "field along b": -281.0, "field along c": 167.0, "mean": -187.0}}, "LAK": {"equal_mean_free_paths": {"field along a": -861.0, "field along b": -567.0, "field along c": 504.0, "mean": -308.0}, "equal_relaxation_times": {"field along a": -747.0, "field along b": -479.0, "field along c": 324.0, "mean": -300.0}}, "HSE06": {"equal_mean_free_paths": {"field along a": -993.0, "field along b": -662.0, "field along c": 896.0, "mean": -253.0}, "equal_relaxation_times": {"field along a": -931.0, "field along b": -655.0, "field along c": 528.0, "mean": -353.0}}, "r²SCAN with spin–orbit coupling": {"equal_mean_free_paths": {"field along a": -864.0, "field along b": -580.0, "field along c": 429.0, "mean": -338.0}, "equal_relaxation_times": {"field along a": -708.0, "field along b": -425.0, "field along c": 337.0, "mean": -265.0}}}, "largest_change_of_a_component_with_finer_meshes_and_sheets_in_r²SCAN": {"equal_mean_free_paths": {"1e-10_m3_C": 1.6, "percent_of_the_largest_component": 0.2}, "equal_relaxation_times": {"1e-10_m3_C": 0.34, "percent_of_the_largest_component": 0.1}}}, "copper_calculated_likewise": {"Hall_coefficient_at_295_K_1e-10_m3_C": {"with_the_phonons'_scattering": {"r²SCAN": -0.399, "PBEsol": -0.389, "RPBE": -0.477}, "equal_mean_free_paths": {"r²SCAN": -0.357, "PBEsol": -0.358, "LAK": -0.35, "HSE06": -0.375}, "equal_relaxation_times": {"r²SCAN": -0.452, "PBEsol": -0.453, "LAK": -0.444, "HSE06": -0.472}}, "transverse_magnetoresistance_at_100_T_nm_percent": {"r²SCAN": 0.027, "PBEsol": 0.027, "LAK": 0.027, "HSE06": 0.028}}, "structure_in_r²SCAN": {"conventional_cell": {"lengths_A": [6.0443, 6.2485, 9.6981], "angles_deg": [90.0, 90.0, 90.0]}, "primitive_vectors_A": [[6.0443, 0.0, 0.0], [0.0, 6.2485, 0.0], [0.0, 0.0, 9.6981]], "fractional_sites": [["Ag", 0.0, 0.0, 0.0], ["Ag", 0.5, 0.0, 0.0], ["Ag", 0.5, 0.5, 0.5], ["Ag", 0.0, 0.5, 0.5], ["Ag", 0.22, 0.25, 0.25], ["Ag", 0.28, 0.75, 0.25], ["Ag", 0.78, 0.75, 0.75], ["Ag", 0.72, 0.25, 0.75], ["Bi", 0.25, 0.0, 0.6041], ["Bi", 0.25, 0.5, 0.8959], ["Bi", 0.75, 0.0, 0.3959], ["Bi", 0.75, 0.5, 0.1041], ["O", 0.8505, 0.25, 0.25], ["O", 0.6495, 0.75, 0.25], ["O", 0.1495, 0.75, 0.75], ["O", 0.3505, 0.25, 0.75], ["O", 0.0662, 0.6818, 0.0619], ["O", 0.4338, 0.3182, 0.0619], ["O", 0.4338, 0.1818, 0.4381], ["O", 0.0662, 0.8182, 0.4381], ["O", 0.9338, 0.3182, 0.9381], ["O", 0.5662, 0.6818, 0.9381], ["O", 0.5662, 0.8182, 0.5619], ["O", 0.9338, 0.1818, 0.5619]]}, "notes_on_the_results": {"doubts": ["In r²SCAN, PBEsol, LAK, HSE06 and r²SCAN with spin–orbit coupling its Fermi surface is small, so a slight shift of its bands or slight doping could change these values greatly.", "In r²SCAN its ρλ differs 3.7-fold between directions, so a polycrystal's Hall coefficient can lie far from this mean."]}, "run_times": ["r²SCAN relaxation of the crystal, with a search for lower electronic states, in our DFT code (24 atoms): 550 s on 32 vCPUs (Intel Xeon).", "r²SCAN Fermi sheets at 295 K, with their orbits in a magnetic field, in our DFT code (24 atoms): 120 s on 16 vCPUs (AMD EPYC).", "r²SCAN Fermi sheets at 0 K, with their orbits in a magnetic field, in our DFT code, 2 runs (24 atoms): 59 to 104 s each on 16 vCPUs (AMD EPYC).", "PBEsol Fermi sheets at 295 K, with their orbits in a magnetic field, in our DFT code (24 atoms): 153 s on 16 vCPUs (AMD EPYC).", "PBEsol Fermi sheets at 0 K, with their orbits in a magnetic field, in our DFT code (24 atoms): 104 s on 16 vCPUs (Intel Xeon).", "LAK Fermi sheets at 295 K, with their orbits in a magnetic field, in our DFT code (24 atoms): 211 s on 16 vCPUs (Intel Xeon).", "LAK Fermi sheets at 0 K, with their orbits in a magnetic field, in our DFT code (24 atoms): 155 s on 16 vCPUs (Intel Xeon).", "HSE06 Fermi sheets at 295 K, with their orbits in a magnetic field, in our DFT code (24 atoms): 646 s on 16 vCPUs (Intel Xeon).", "HSE06 Fermi sheets at 0 K, with their orbits in a magnetic field, in our DFT code (24 atoms): 887 s on 16 vCPUs (Intel Xeon).", "r²SCAN with spin–orbit coupling Fermi sheets at 295 K, with their orbits in a magnetic field, in our DFT code (24 atoms): 352 s on 16 vCPUs (AMD EPYC).", "r²SCAN with spin–orbit coupling Fermi sheets at 0 K, with their orbits in a magnetic field, in our DFT code (24 atoms): 495 s on 16 vCPUs (AMD EPYC)."]}